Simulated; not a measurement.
{"film": "Ru", "face": "Ru(0001)", "precursor": "Ru(dmpd)2", "co_reactants": ["(CH3)2NNH2"], "abbreviations": {"dmpd": "2,4-dimethylpentadienyl, C7H11", "Hdmpd": "2,4-dimethyl-1,3-pentadiene, C7H12"}, "about": "A calculated cycle of thermal atomic layer deposition (ALD), in growth on one face of the film itself, so it says nothing of nucleation on another material. Its values are calculated, and use a measurement only where they say so. The precursor and the process may never have been tried, and volatility wasn't calculated. * marks an adsorbed species, (g) a gas and (s) a solid. Formulas show which atoms are joined, and no multiple bonds.", "caveat": "In rev-vdW-DF2's tests of this slab with Cl, CO and an adatom, a finer k-mesh than the energies' moved an energy of adsorption by up to 0.01 eV (0.5%), a wider cell (where the site was the same) by 0.01 eV (0.6%), and more held layers by 0.07 eV (3.3%), where the percentages are of those energies' mean size.", "series": ["Thermal ALD on Ru(0001) with (CH3)2NNH2, in which the metal's precursor changes", "Thermal ALD on Ru(0001) from Ru(dmpd)2, in which the co-reactant changes", "Thermal ALD from Ru(dmpd)2 and (CH3)2NNH2, in which the film or its face changes"], "conditions": "Ru(dmpd)2 at 10 Pa for 2 s, then (CH3)2NNH2 at 100 Pa for 10 s, each followed by 5 s in vacuum.", "method": {"slab": "The slab was cut from the crystal at rev-vdW-DF2's lattice (a = 2.711, c = 4.276 Å), and is 6.4 Å thick, with its lowest 50% of atoms held.", "dft": "Plane-wave PAW DFT in our DFT code. Each adsorbed fragment and each step was calculated alone on a slab about 11 to 14 Å wide. Learned potentials proposed poses and paths, and rev-vdW-DF2 gave the structures and the adsorbates' harmonic vibrations. r²SCAN+rVV10, optB88-vdW and RPBE are single points on those. optB88-vdW is close kin to rev-vdW-DF2, so their agreement shows little. RPBE has no dispersion, and can leave a molecule unbound on those structures, which acts as a false barrier to its landing, so its kinetics means little for bulky precursors.", "network": "The steps were listed by rule: the loss of each ligand, the scissions of small fragments, chosen transfers of H and of ligands, and the ways to volatile products. A step outside that list may be faster. A metal complex or silane that any of our cycles doses is taken only in the pose in which it lands, even where a step makes it on the face. Some have a form that is lower by 0.2 to about 2 eV, so such a step can be far too slow. A larger ligand breaks down only by the one or two routes that a rough search with the learned potential PET-MAD found easiest, and takes H in one order. That choice matters: for one Ru precursor, adding other cycles' carbon fragments cut the growth 7 to 600 times, and the precursor's own deposition thousands of times.", "rates": "Harmonic transition-state theory, on the adsorbates' own modes less a saddle's lowest, with those under 50 cm⁻¹ raised to that, and ideal gases with their full entropy. There's no tunnelling, and equivalent paths count once. Diffusion and a molecule's landing in its adsorbed state are assumed to have no barrier. An atom joins or leaves a solid, with no barrier, as a bare adatom. On a flat face a lone one usually lies well above the solid, so the last ligand may leave more easily at a real step or island. A metal atom can also do so with one of the face's O, as at a kink, and in a further run with one halogen. Either can give etching, which may or may not be real. Where DFT's layers of a compound film's own elements, or of Al or Zn, gather into islands, atoms also pass straight between those and the solids, which can speed etching as well as growth, though a step's values are a lone adatom's. Other atoms first have to leave theirs.", "simulation": "Our own mean-field rate equations, with 15 sites a nm² and nothing fitted to measurements, ran from the clean face for up to 100 cycles. Residues can go on building up for thousands, so even a growth that isn't marked as still changing may later fall, or stop. By-products never return, one with a metal, Si or B but no C or H leaves no faster than its vapour pressure in that functional allows (where it isn't also a reactant, and the calculated solids and 100 Pa of O2 can make it up; RPBE's is often many powers of ten above the others', and can give false etching), and the face keeps its structure. In a cycle, residues stay on top and block the face, and a solid that their chemical potentials favour is only noted. The precursor was also run by itself, on the steps that all its cycles on this face share, and once more with its metal's carbides, nitrides, oxides and phosphides free to grow and one atomic layer of the film within reach. Any carbon of its own can also become graphite, with no barrier, in a third such run, and in no other. In those three its own O, and its N except on a nitride, are crowded as its other fragments are. No other solid has a surface of its own, so the model can miss the growth of an oxide that ends a real window. The cycles ended sooner only where they repeated exactly, or were very slow to integrate. Any others are marked as still changing if their deposit varied by over 5% plus 0.005 atoms a nm² in the last 30, unless they swing. A swing's mean can depend on the time steps. Bare foreign adatoms that are under 1e-20 a site name no solid, unless the face also holds islands of them, or bare carbon chains.", "crowding": "A fragment's binding weakens as in DFT's layers of it, or of one with the same two or more atoms other than H, and steeply beyond the densest, which a small cell can make too sharp for a large ligand. Any other, and NH3, is raised by the layer's spreading pressure times its van der Waals footprint, and if it's volatile by at most its binding. Any attraction in DFT's layers is left out, unless single atoms gather into islands. A gas with a calculated vapour pressure counts as volatile above 1e-4 Pa, a sharp switch that can itself start or stop the growth. Only this cycle's own layers lend their curves, so another cycle on this face may crowd the same fragment differently. A molecule that may lie on top of the layer takes almost no room, so one that evaporates slowly can pile up past a layer. A metal complex's saddle is raised as its reactants are, and any other by the mean of its two sides. There are no hydrogen bonds between unlike species, so NH3 and H2O are hindered too much. In 5678 of our rev-vdW-DF2 calculations of a fragment or a saddle in a layer of another, made after this rule was chosen, the mean rise was 0.52 eV, and 0.80 eV by this rule, whose mean error was 0.50 eV (77% of the rises' mean size). 40% of those layers were of O, CO, Cl or F, and 75% on pure metals. A full layer can jam, since a step's products need their whole size in it, which can give a false lack of growth. Growth can be very sensitive to those sizes: making one residue 7% smaller cut one cycle's a hundredfold, and giving fragments that differ only in H their own sizes, in place of one, moved some onsets by over 200 K, in several functionals alike. The model also assumes that H crowds only H, that bare metal atoms crowd only each other, that a co-reactant's own O, N, halogen, Si, B, Al or Zn species crowd only each other (but for O beside a halide or oxide precursor), and that all the rest crowd each other. In DFT's layers those groups do crowd each other. The assumption stands in for a real layer's defects and for reactions on top of it, so the groups' amounts can add up to more than a real face holds. One further run has a single group. Where a layer was calculated in two cells, and its lone fragment binds more strongly in the wider one than in the narrower, that gain is left out, as is any smaller repulsion."}, "checks_against_measurements": ["This model missed our pass mark against published processes (70% of each outcome right, and temperatures within 50 K, better than guessing their median and 75% in order). So did an earlier version, whose cases guided its changes. It ran at its own doses, on flat faces, and is fitted to no case, but wasn't built blind to any. Growth counted, self-limited or not, at any temperature that the paper tried, unless one foreign solid stayed favoured. The figures are rev-vdW-DF2's. Its new cases are too few for a pass. Of 6 processes that grew the metal, it grew it in 3, but all of those are just old cases with one more dose. In 6 that grew an oxide or a nitride, it grew no metal, but nothing else either. For 7 precursors, its temperatures of decomposition were a mean 219 K from the published ones (42% of the absolute temperature; +162 K with its sign), or 120 K (23%; +40 K) if their carbon can become graphite, against 85 K for guessing their median. Many of the published ones are only upper bounds, and one is disputed. On the old cases, which are no test of the changes, it grew the metal in 19 of the 24 that did (RPBE in 4, and rev-vdW-DF2 in 2 if every adsorbate crowds every other), and wrongly in 3 of the 11 that didn't. It was off by 78 K (16%; +58 K) in 18 lowest reported temperatures of growth, against 47 K for guessing, and by 267 K (50%; +255 K) in 8 of decomposition, or 126 K (24%; +37 K) with graphite, against 86 K. Temperatures outside 50 to 650 °C count as those ends, and without graphite 9 of the 15 precursors didn't decompose below 650 °C. Most of the processes that grew the metal burn the ligands of Ru, Rh or Ir, and none confirms the model's growth from a chloride, or of a silicide or an aluminide.", "Against the tabulated enthalpies of 26 whole reactions of 12 precursors (halides, carbonyls and RuO₄), for each molecule of precursor, the mean absolute error was 1.57 eV (47% of the mean size) in rev-vdW-DF2, 1.59 (47%) in r²SCAN+rVV10, 1.94 (57%) in optB88-vdW and 1.76 (52%) in RPBE. Every one was too far uphill in every method, so the methods' spread doesn't show this error. VASP repeated three of them in all but RPBE, and was a further 0.05 to 0.36 eV uphill (2% to 13% of the error). In rev-vdW-DF2, 93 differences between them of over 0.3 eV (5.1 on average) were 15% off, and 95% had the right sign. So rev-vdW-DF2 missed our pass mark (0.5 eV and 15%). For 3 that burn two precursors' ligands, the mean absolute error was 5.53 eV (8.9% of the mean size) in rev-vdW-DF2, 4.46 (7.1%) in r²SCAN+rVV10, 5.67 (9.1%) in optB88-vdW and 4.88 (7.8%) in RPBE. So rev-vdW-DF2 missed our pass mark (the same).", "Against 15 barriers of small molecules on Ru, Rh, Ir and NiAl, derived from measurements (three are those of functionals that match molecular beams, one of them RPBE), the mean absolute error was 0.41 eV (46% of the mean size) in rev-vdW-DF2, 0.50 (55%) in r²SCAN+rVV10, 0.35 (39%) in optB88-vdW and 0.16 (18%) in RPBE. On average rev-vdW-DF2 put the 7 from the gas 0.56 eV (77%) too low, the 5 splittings on the surface 0.29 eV (31%) too low and the 3 recombinations 0.28 eV (22%) too high. In rev-vdW-DF2, 29 differences between them of over 0.2 eV (0.87 on average) were 58% off, and 86% had the right sign. So rev-vdW-DF2 missed our pass mark (0.2 eV and 25%, with differences under 50% off and 85% right in sign). RPBE met it. Trends between faces are barely tested. No measured case had a halogen, a precursor or a large ligand, or was on Mo or a silicide.", "Against 9 binding energies of H, O and small molecules on Ru, Rh and Ir, derived from measurements, the mean absolute error was 0.33 eV (29% of the mean size) in rev-vdW-DF2, 0.49 (43%) in r²SCAN+rVV10, 0.33 (29%) in optB88-vdW and 0.29 (25%) in RPBE. In rev-vdW-DF2, all of them were too strong. RPBE's error is mostly that of NH₃ and two alkanes, which it binds too weakly or not at all. In rev-vdW-DF2, 7 differences between them of over 0.2 eV (0.61 on average) were 25% off, and 100% had the right sign. So rev-vdW-DF2 missed our pass mark (0.2 eV and 25%, with differences under 50% off and 85% right in sign). Trends between faces are barely tested. No measured case had a halogen, a precursor or a large ligand, or was on Mo or a compound."], "this_network": {"fragments": 78, "steps": {"with a saddle": 116, "with an estimated top": 2}, "layers": 12}, "how_steps_are_given": "Each functional's list is the reaction energy and the barrier (electronic, in eV), and log10 of the rate constant per second at 200, 300 and 400 °C. All are for the bare face, and count from reactants that lie apart, so crowding changes them. A rate is the constant times each reactant's coverage, and a landing's is for one site at its dose's pressure. The bonds and the prefactor are rev-vdW-DF2's, and the prefactor goes with the electronic barrier at 300 °C. The lists of fastest steps rank only scissions, chosen transfers and desorption, and not additions or most other reverse steps, which may be faster.", "cycle": {"simulation": "rev-vdW-DF2's at 400 °C", "outcome": "self-limited growth, with solid C favoured", "its last cycle's balance for each Ru atom, to two figures, without traces but with side reactions, which an endless supply of gas can make huge": "Ru(dmpd)2(g) + 88000 (CH3)2NNH2(g) → Ru(s) + 13 CH3NCH2(g) + 0.32 C2H4(g) + 0.64 C2H2(g) + 180000 HCN(g) + 260000 H2(g) + 0.13 N2(g) + 0.23 NH3(g)", "route": "One closed route along that cycle's net flows, for one unit of Ru. Others run beside it, so its net reaction needn't be the balance.", "net": {"reaction": "Ru(dmpd)2(g) + 14 (CH3)2NNH2(g) → Ru(s) + 14 CH3NCH2(g) + 14 HCN(g) + 25 H2(g)", "electronic energy, and free energy at 200, 300 and 400 °C with each gas at 1 bar, in eV": {"rev-vdW-DF2": [26.92, -6.57, -12.07, -17.63], "r²SCAN+rVV10": [30.92, -2.57, -8.06, -13.63], "optB88-vdW": [24.81, -8.69, -14.18, -19.75], "RPBE": [20.26, -13.23, -18.72, -24.29]}, "agreement": "The functionals agree on the sign at 300 °C, where they differ by up to 10.66 eV, or 80% of its mean size.", "by_other_methods": {"about": "Enthalpy at 298 K, partly from measurement. The gases and the solid's free atoms are in each method, in Gaussians, with rev-vdW-DF2's vibrations. The atoms condense by their elements' measured enthalpies of sublimation (CRC Handbook, 2000), and a compound forms from its elements in rev-vdW-DF2. It has no spin–orbit coupling, whose lowering of a heavy atom would put deposition further downhill. No rate or simulation uses it. Against the tabulated enthalpies of 12 reductions of gaseous halides and oxides by H₂, the mean absolute error was 0.46 eV (20% of the mean size) in ωB97M-V, 0.55 (23%) in ωB97M(2) and 0.35 (15%) in CCSD(T). So ωB97M-V missed our pass mark (0.5 eV and 15%). On the 26 reactions by which the slabs' methods were checked, the mean absolute error was 0.72 eV (21% of the mean size) in ωB97M-V, 0.85 (25%) in ωB97M(2) and 0.32 (9.4%) in CCSD(T). On the 3 that burn ligands, the mean absolute error was 1.68 eV (2.7% of the mean size) in ωB97M-V, 1.68 (2.7%) in ωB97M(2) and 0.32 (2.1%) in CCSD(T) (on the 1 that gave a value). No scored case had Rh or Ir.", "enthalpy_at_25_°C_eV": {"CCSD(T)": 17.26, "ωB97M-V": 19.78, "ωB97M(2)": 19.26}}}, "doses": [{"dose": "Ru(dmpd)2", "sum": "Ru(dmpd)2(g) → Ru(s) + 2 CH3C(C)C* + 13/2 H2(g) + 3 CHC*", "steps": [{"step": "Ru(dmpd)2(g) → Ru(dmpd)2*", "rev-vdW-DF2": [-1.45, 0.0, 3.7, 3.6, 3.6], "r²SCAN+rVV10": [-1.95, 0.0, 3.7, 3.6, 3.6], "optB88-vdW": [-1.42, 0.0, 3.7, 3.6, 3.6], "RPBE": [0.96, 0.96, -10.4, -8.7, -7.5]}, {"step": "Ru(dmpd)2* → Ru(CH3C(CH)CHC(CH2)CH3)(dmpd)* + H*", "rev-vdW-DF2": [-3.03, 0.23, 12.1, 12.3, 12.5], "r²SCAN+rVV10": [-3.22, 0.25, 11.9, 12.1, 12.3], "optB88-vdW": [-2.74, 0.29, 11.5, 11.8, 12.0], "RPBE": [-1.81, 0.35, 10.8, 11.2, 11.6], "bonds_at_the_saddle": "C–H 1.54 Å", "log10_prefactor": 14.3}, {"step": "Ru(CH3C(CH)CHC(CH2)CH3)(dmpd)* → Ru(dmpd)* + CH3C(CH)CHC(CH2)CH3*", "rev-vdW-DF2": [-0.43, 0.51, 8.1, 9.1, 9.9], "r²SCAN+rVV10": [-0.57, 0.46, 8.6, 9.5, 10.2], "optB88-vdW": [-0.37, 0.45, 8.7, 9.7, 10.3], "RPBE": [-0.68, 0.3, 10.3, 11.0, 11.4], "bonds_at_the_saddle": "Ru–C 2.62 Å", "log10_prefactor": 13.6}, {"step": "Ru(dmpd)* → Ru(CH3C(CH)CHC(CH2)CH3)* + H*", "rev-vdW-DF2": [-0.36, 0.4, 10.2, 10.7, 11.1], "r²SCAN+rVV10": [-0.34, 0.42, 10.0, 10.6, 11.0], "optB88-vdW": [-0.3, 0.48, 9.3, 10.0, 10.5], "RPBE": [-0.18, 0.68, 7.2, 8.3, 9.0], "bonds_at_the_saddle": "C–H 1.57 Å", "log10_prefactor": 14.2}, {"step": "Ru(CH3C(CH)CHC(CH2)CH3)* → Ru* + CH3C(CH)CHC(CH2)CH3*", "rev-vdW-DF2": [-0.43, 0.49, 7.2, 8.1, 8.7], "r²SCAN+rVV10": [-0.49, 0.53, 6.8, 7.7, 8.4], "optB88-vdW": [-0.3, 0.52, 6.9, 7.8, 8.5], "RPBE": [-0.19, 0.71, 4.9, 6.1, 7.1], "bonds_at_the_saddle": "Ru–C 3.18 Å", "log10_prefactor": 12.4}, {"step": "CH3C(CH)CHC(CH2)CH3* → CH3C(C)CHC(CH2)CH3* + H*", "times": "2", "rev-vdW-DF2": [-0.42, 0.18, 12.1, 12.3, 12.5], "r²SCAN+rVV10": [-0.47, 0.18, 12.1, 12.4, 12.5], "optB88-vdW": [-0.4, 0.21, 11.8, 12.1, 12.3], "RPBE": [-0.41, 0.2, 11.9, 12.2, 12.4], "bonds_at_the_saddle": "C–H 1.56 Å", "log10_prefactor": 13.9}, {"step": "CH3C(C)CHC(CH2)CH3* → CH3C(C)CHC(CH)CH3* + H*", "times": "2", "rev-vdW-DF2": [-0.51, 0.31, 10.9, 11.3, 11.6], "r²SCAN+rVV10": [-0.6, 0.26, 11.5, 11.8, 12.0], "optB88-vdW": [-0.42, 0.4, 10.0, 10.6, 11.0], "RPBE": [-0.48, 0.34, 10.6, 11.1, 11.4], "bonds_at_the_saddle": "C–H 1.48 Å", "log10_prefactor": 14.0}, {"step": "CH3C(C)CHC(CH)CH3* → CH3C(C)CHC(C)CH3* + H*", "times": "2", "rev-vdW-DF2": [-0.4, 0.16, 12.3, 12.5, 12.6], "r²SCAN+rVV10": [-0.44, 0.16, 12.4, 12.6, 12.7], "optB88-vdW": [-0.39, 0.19, 12.1, 12.3, 12.5], "RPBE": [-0.4, 0.17, 12.2, 12.4, 12.6], "bonds_at_the_saddle": "C–H 1.56 Å", "log10_prefactor": 13.9}, {"step": "CH3C(C)CHC(C)CH3* → CH3C(C)CH* + CH3CC*", "times": "2", "rev-vdW-DF2": [0.49, 1.47, -1.6, 1.1, 2.9], "r²SCAN+rVV10": [0.43, 1.51, -2.0, 0.7, 2.6], "optB88-vdW": [0.57, 1.55, -2.4, 0.4, 2.4], "RPBE": [0.4, 1.47, -1.5, 1.1, 2.9], "bonds_at_the_saddle": "C–C 2.09 Å", "log10_prefactor": 14.0}, {"step": "CH3C(C)CH* → CH3C(C)C* + H*", "times": "2", "rev-vdW-DF2": [0.07, 0.63, 7.6, 8.6, 9.3], "r²SCAN+rVV10": [0.05, 0.65, 7.5, 8.5, 9.2], "optB88-vdW": [0.16, 0.71, 6.8, 7.9, 8.7], "RPBE": [0.14, 0.7, 6.9, 8.0, 8.7], "bonds_at_the_saddle": "C–H 1.66 Å", "log10_prefactor": 14.2}, {"step": "CH3CC* → CH3C* + C*", "times": "2", "rev-vdW-DF2": [-0.33, 0.95, 3.1, 4.8, 6.0], "r²SCAN+rVV10": [-0.43, 0.98, 2.9, 4.6, 5.9], "optB88-vdW": [-0.35, 0.95, 3.2, 4.9, 6.1], "RPBE": [-0.28, 0.96, 3.0, 4.7, 5.9], "bonds_at_the_saddle": "C–C 2.07 Å", "log10_prefactor": 13.2}, {"step": "CH3C* → CH2C* + H*", "times": "2", "rev-vdW-DF2": [-0.1, 0.47, 8.3, 8.9, 9.4], "r²SCAN+rVV10": [-0.18, 0.42, 8.8, 9.3, 9.8], "optB88-vdW": [-0.01, 0.56, 7.3, 8.1, 8.7], "RPBE": [0.08, 0.64, 6.5, 7.5, 8.2], "bonds_at_the_saddle": "C–H 1.61 Å", "log10_prefactor": 13.1}, {"step": "CH2C* → CHC* + H*", "times": "2", "rev-vdW-DF2": [-0.1, 0.81, 6.2, 7.5, 8.4], "r²SCAN+rVV10": [-0.18, 0.77, 6.6, 7.8, 8.7], "optB88-vdW": [0.03, 0.94, 4.8, 6.3, 7.4], "RPBE": [0.05, 0.93, 4.9, 6.4, 7.4], "bonds_at_the_saddle": "C–H 1.48 Å", "log10_prefactor": 14.6}, {"step": "C* + H* → CH*", "rev-vdW-DF2": [-0.05, 0.79, 4.9, 6.4, 7.5], "r²SCAN+rVV10": [0.04, 0.86, 4.2, 5.8, 7.0], "optB88-vdW": [-0.11, 0.79, 5.0, 6.4, 7.5], "RPBE": [-0.12, 0.78, 5.1, 6.6, 7.6], "bonds_at_the_saddle": "C–H 1.62 Å", "log10_prefactor": 13.4}, {"step": "CH* + C* → CHC*", "rev-vdW-DF2": [0.3, 1.35, -1.4, 1.1, 2.9], "r²SCAN+rVV10": [0.41, 1.48, -2.8, 0.0, 1.9], "optB88-vdW": [0.32, 1.36, -1.5, 1.1, 2.8], "RPBE": [0.26, 1.31, -0.9, 1.5, 3.2], "bonds_at_the_saddle": "C–C 2.12 Å", "log10_prefactor": 13.0}, {"step": "2 H* → H2*, with no saddle by assumption", "times": "13/2", "note": "Many starts of H2* fell apart as they relaxed on the learned potential PET-MAD, so the simulation lets it split and rejoin with no saddle, beside any path that has one. DFT didn't test that.", "reaction_energy_eV": {"rev-vdW-DF2": 0.71, "r²SCAN+rVV10": 0.77, "optB88-vdW": 0.67, "RPBE": 0.66}}, {"step": "H2* → H2(g)", "times": "13/2", "rev-vdW-DF2": [0.52, 0.52, 9.1, 9.9, 10.5], "r²SCAN+rVV10": [0.69, 0.69, 7.3, 8.5, 9.3], "optB88-vdW": [0.44, 0.44, 9.9, 10.6, 11.1], "RPBE": [0.28, 0.28, 11.6, 12.0, 12.3], "log10_prefactor": 14.5}, {"step": "Ru* → Ru(s)", "reaction_energy_eV": {"rev-vdW-DF2": -1.34, "r²SCAN+rVV10": -1.37, "optB88-vdW": -1.26, "RPBE": -1.24}}]}, {"dose": "(CH3)2NNH2", "sum": "14 (CH3)2NNH2(g) + 2 CH3C(C)C* + 3 CHC* → 14 CH3NCH2(g) + 14 HCN(g) + 37/2 H2(g)", "steps": [{"step": "(CH3)2NNH2(g) → (CH3)2NNH2*", "times": "14", "rev-vdW-DF2": [-1.81, 0.0, 5.0, 5.0, 4.9], "r²SCAN+rVV10": [-2.06, 0.0, 5.0, 5.0, 4.9], "optB88-vdW": [-1.81, 0.0, 5.0, 5.0, 4.9], "RPBE": [-0.49, 0.0, 4.5, 3.9, 3.4]}, {"step": "(CH3)2NNH2* → N(CH3)2* + NH2*", "times": "14", "rev-vdW-DF2": [-1.45, 0.34, 10.3, 10.8, 11.2], "r²SCAN+rVV10": [-1.55, 0.44, 9.3, 10.0, 10.4], "optB88-vdW": [-1.44, 0.3, 10.7, 11.2, 11.5], "RPBE": [-1.33, 0.34, 10.3, 10.8, 11.2], "bonds_at_the_saddle": "N–N 1.93 Å", "log10_prefactor": 13.8}, {"step": "CH3C(C)C* → CH3CC* + C*", "times": "2", "rev-vdW-DF2": [-0.26, 0.82, 5.0, 6.5, 7.6], "r²SCAN+rVV10": [-0.4, 0.82, 5.1, 6.6, 7.6], "optB88-vdW": [-0.23, 0.82, 5.0, 6.5, 7.6], "RPBE": [-0.21, 0.84, 4.9, 6.4, 7.5], "bonds_at_the_saddle": "C–C 2.05 Å", "log10_prefactor": 13.8}, {"step": "N(CH3)2* → CH3NCH2* + H*", "times": "14", "rev-vdW-DF2": [-0.37, 0.41, 9.7, 10.3, 10.7], "r²SCAN+rVV10": [-0.37, 0.44, 9.4, 10.0, 10.5], "optB88-vdW": [-0.3, 0.49, 8.9, 9.6, 10.1], "RPBE": [-0.29, 0.46, 9.1, 9.8, 10.3], "bonds_at_the_saddle": "C–H 1.50 Å", "log10_prefactor": 13.9}, {"step": "CH3NCH2* → CH3NCH2(g)", "times": "14", "rev-vdW-DF2": [1.98, 1.98, -2.6, 0.9, 3.4], "r²SCAN+rVV10": [2.19, 2.19, -4.9, -0.9, 1.8], "optB88-vdW": [1.92, 1.92, -2.0, 1.4, 3.8], "RPBE": [0.87, 0.87, 9.2, 10.7, 11.7], "log10_prefactor": 18.3}, {"step": "CH3CC* → CH3C* + C*", "times": "2", "values": "as above"}, {"step": "CH3C* → CH2C* + H*", "times": "2", "values": "as above"}, {"step": "CH2C* → CHC* + H*", "times": "2", "values": "as above"}, {"step": "NH2* → NH* + H*", "times": "14", "rev-vdW-DF2": [-0.68, 0.69, 7.2, 8.2, 9.0], "r²SCAN+rVV10": [-0.77, 0.69, 7.2, 8.2, 9.0], "optB88-vdW": [-0.62, 0.75, 6.6, 7.7, 8.5], "RPBE": [-0.55, 0.79, 6.1, 7.3, 8.2], "bonds_at_the_saddle": "N–H 1.36 Å", "log10_prefactor": 14.3}, {"step": "NH* → H* + N*", "times": "14", "rev-vdW-DF2": [-0.18, 1.07, 3.3, 5.1, 6.3], "r²SCAN+rVV10": [-0.25, 1.1, 3.0, 4.8, 6.1], "optB88-vdW": [-0.13, 1.12, 2.9, 4.7, 6.0], "RPBE": [-0.15, 1.09, 3.2, 5.0, 6.2], "bonds_at_the_saddle": "N–H 1.44 Å", "log10_prefactor": 14.5}, {"step": "CHC* + H* → C2H2*", "times": "5", "rev-vdW-DF2": [0.07, 0.75, 5.4, 6.8, 7.8], "r²SCAN+rVV10": [0.15, 0.8, 4.9, 6.4, 7.5], "optB88-vdW": [0.02, 0.75, 5.4, 6.9, 7.8], "RPBE": [0.01, 0.74, 5.5, 6.9, 7.9], "bonds_at_the_saddle": "C–H 1.59 Å", "log10_prefactor": 13.4}, {"step": "C2H2* → 2 CH*", "times": "5", "rev-vdW-DF2": [-0.42, 0.8, 4.8, 6.2, 7.2], "r²SCAN+rVV10": [-0.53, 0.82, 4.5, 6.0, 7.0], "optB88-vdW": [-0.45, 0.78, 5.0, 6.3, 7.3], "RPBE": [-0.38, 0.79, 4.9, 6.3, 7.3], "bonds_at_the_saddle": "C–C 2.09 Å", "log10_prefactor": 13.2}, {"step": "CH* + N* → HCN*", "times": "10", "rev-vdW-DF2": [1.1, 1.74, -5.2, -1.9, 0.4], "r²SCAN+rVV10": [1.22, 1.9, -6.9, -3.3, -0.8], "optB88-vdW": [1.12, 1.76, -5.4, -2.1, 0.2], "RPBE": [1.07, 1.7, -4.8, -1.6, 0.6], "bonds_at_the_saddle": "C–N 1.88 Å", "log10_prefactor": 13.4}, {"step": "C* + N* → CN*", "times": "4", "rev-vdW-DF2": [0.95, 2.32, -10.8, -6.6, -3.6], "r²SCAN+rVV10": [1.06, 2.52, -13.0, -8.4, -5.1], "optB88-vdW": [0.9, 2.32, -10.9, -6.6, -3.6], "RPBE": [0.79, 2.24, -10.0, -5.8, -2.9], "bonds_at_the_saddle": "C–N 1.90 Å", "log10_prefactor": 13.8}, {"step": "CN* + H* → HCN*", "times": "4", "rev-vdW-DF2": [0.1, 0.85, 4.3, 5.9, 7.0], "r²SCAN+rVV10": [0.2, 0.9, 3.7, 5.4, 6.6], "optB88-vdW": [0.11, 0.86, 4.2, 5.8, 6.9], "RPBE": [0.16, 0.84, 4.4, 6.0, 7.1], "bonds_at_the_saddle": "C–H 1.47 Å", "log10_prefactor": 13.4}, {"step": "HCN* → HCN(g)", "times": "14", "rev-vdW-DF2": [2.05, 2.05, -4.6, -0.9, 1.7], "r²SCAN+rVV10": [2.3, 2.3, -7.3, -3.1, -0.2], "optB88-vdW": [1.86, 1.86, -2.7, 0.7, 3.1], "RPBE": [1.21, 1.21, 4.3, 6.4, 8.0], "log10_prefactor": 17.1}, {"step": "2 H* → H2*", "times": "37/2", "rev-vdW-DF2": [0.71, 0.75, 5.9, 7.5, 8.5], "r²SCAN+rVV10": [0.77, 0.79, 5.4, 7.0, 8.2], "optB88-vdW": [0.67, 0.72, 6.4, 7.9, 8.9], "RPBE": [0.66, 0.7, 6.5, 7.9, 9.0], "bonds_at_the_saddle": "H–H 1.18 Å", "log10_prefactor": 14.1}, {"step": "H2* → H2(g)", "times": "37/2", "values": "as above"}]}]}, "competing_reactions": {"fastest_steps_of_each_reactant_and_ligand": {"Ru(dmpd)2*": [{"step": "Ru(dmpd)2* → Ru(CH3C(CH)CHC(CH2)CH3)(dmpd)* + H*", "values": "as above"}, {"step": "Ru(dmpd)2* → Ru(dmpd)* + dmpd*", "note": "Its top isn't a converged saddle, but is held where a learned potential's was.", "rev-vdW-DF2": [-3.02, 0.3, 9.8, 10.3, 10.5], "r²SCAN+rVV10": [-3.33, 0.32, 9.7, 10.1, 10.4], "optB88-vdW": [-2.71, 0.31, 9.7, 10.1, 10.4], "RPBE": [-2.06, 0.36, 9.2, 9.7, 10.1], "log10_prefactor": 12.9}, {"step": "Ru(dmpd)2* + H* → Ru(dmpd)* + Hdmpd*", "note": "Its top isn't a converged saddle, but is held where a learned potential's was.", "rev-vdW-DF2": [-2.46, 6.2, 7.2, 7.9], "r²SCAN+rVV10": [-2.69, 0.62, 5.9, 6.9, 7.7], "optB88-vdW": [-2.31, 0.61, 6.0, 7.1, 7.8], "RPBE": [-1.69, 0.66, 5.4, 6.6, 7.4], "log10_prefactor": 12.4}, {"step": "Ru(dmpd)2* → Ru(dmpd)2(g)", "rev-vdW-DF2": [1.45, 1.45, 1.4, 4.2, 6.2], "r²SCAN+rVV10": [1.95, 1.95, -3.9, -0.2, 2.4], "optB88-vdW": [1.42, 1.42, 1.8, 4.5, 6.4], "RPBE": [-0.96, 0.0, 13.0, 13.1, 13.1], "log10_prefactor": 17.0}], "(CH3)2NNH2*": [{"step": "(CH3)2NNH2* → N(CH3)2* + NH2*", "values": "as above"}, {"step": "(CH3)2NNH2* → CH3N(CH2)NH2* + H*", "rev-vdW-DF2": [-0.5, 0.55, 8.1, 8.9, 9.5], "r²SCAN+rVV10": [-0.57, 0.54, 8.2, 9.0, 9.5], "optB88-vdW": [-0.39, 0.66, 7.0, 7.9, 8.6], "RPBE": [-0.31, 0.7, 6.5, 7.6, 8.3], "bonds_at_the_saddle": "C–H 1.45 Å", "log10_prefactor": 13.7}, {"step": "(CH3)2NNH2* → (CH3)2NNH2(g)", "rev-vdW-DF2": [1.81, 1.81, -0.5, 2.6, 4.8], "r²SCAN+rVV10": [2.06, 2.06, -3.3, 0.4, 2.9], "optB88-vdW": [1.81, 1.81, -0.5, 2.6, 4.8], "RPBE": [0.49, 0.49, 13.0, 13.1, 13.1], "log10_prefactor": 18.5}], "dmpd*": [{"step": "dmpd* → CH3C(CH)CHC(CH2)CH3* + H*", "rev-vdW-DF2": [-0.44, 0.32, 10.8, 11.2, 11.5], "r²SCAN+rVV10": [-0.46, 0.3, 11.1, 11.5, 11.7], "optB88-vdW": [-0.41, 0.39, 10.1, 10.6, 11.0], "RPBE": [-0.43, 0.35, 10.5, 11.0, 11.3], "bonds_at_the_saddle": "C–H 1.56 Å", "log10_prefactor": 14.1}]}, "the_precursor_alone": {"about": "One dose and purge of the precursor on the clean face at 400 °C, in rev-vdW-DF2's simulation.", "gases_given_off_less_taken_up_per_nm2": {"H2(g)": 9.4, "Ru(dmpd)2(g)": -1.1, "C2H2(g)": 0.33}, "left_on_each_nm2": {"C2*": 4.6, "CH3C(C)C*": 0.98, "CHC*": 0.29, "CH*": 0.24}, "one_of_its_routes": "Ru(dmpd)2(g) → Ru(s) + 2 CH3C(C)C* + 8 H2(g) + 3 C2*", "steps": [{"step": "Ru(dmpd)2(g) → Ru(dmpd)2*", "values": "as above"}, {"step": "Ru(dmpd)2* → Ru(CH3C(CH)CHC(CH2)CH3)(dmpd)* + H*", "values": "as above"}, {"step": "Ru(CH3C(CH)CHC(CH2)CH3)(dmpd)* → Ru(dmpd)* + CH3C(CH)CHC(CH2)CH3*", "values": "as above"}, {"step": "Ru(dmpd)* → Ru(CH3C(CH)CHC(CH2)CH3)* + H*", "values": "as above"}, {"step": "Ru(CH3C(CH)CHC(CH2)CH3)* → Ru* + CH3C(CH)CHC(CH2)CH3*", "values": "as above"}, {"step": "CH3C(CH)CHC(CH2)CH3* → CH3C(C)CHC(CH2)CH3* + H*", "times": "2", "values": "as above"}, {"step": "CH3C(C)CHC(CH2)CH3* → CH3C(C)CHC(CH)CH3* + H*", "times": "2", "values": "as above"}, {"step": "CH3C(C)CHC(CH)CH3* → CH3C(C)CHC(C)CH3* + H*", "times": "2", "values": "as above"}, {"step": "CH3C(C)CHC(C)CH3* → CH3C(C)CH* + CH3CC*", "times": "2", "values": "as above"}, {"step": "CH3C(C)CH* → CH3C(C)C* + H*", "times": "2", "values": "as above"}, {"step": "CH3CC* → CH3C* + C*", "times": "2", "values": "as above"}, {"step": "CH3C* → CH2C* + H*", "times": "2", "values": "as above"}, {"step": "CH2C* → CHC* + H*", "times": "2", "values": "as above"}, {"step": "Ru* → Ru(s)", "values": "as above"}, {"step": "CHC* → C2* + H*", "times": "3", "rev-vdW-DF2": [0.48, 1.31, 0.7, 2.9, 4.5], "r²SCAN+rVV10": [0.42, 1.31, 0.7, 2.9, 4.5], "optB88-vdW": [0.52, 1.35, 0.3, 2.6, 4.2], "RPBE": [0.55, 1.37, 0.0, 2.4, 4.0], "bonds_at_the_saddle": "C–H 1.60 Å", "log10_prefactor": 14.4}, {"step": "C* + H* → CH*", "values": "as above"}, {"step": "CH* + C* → CHC*", "values": "as above"}, {"step": "2 H* → H2*, with no saddle by assumption", "times": "8", "values": "as above"}, {"step": "H2* → H2(g)", "times": "8", "values": "as above"}]}, "by_thermodynamics": {"about": "Each reactant's most favourable overall reaction by itself or with the film, whatever its rate, among the calculated solids and this network's gases, by rev-vdW-DF2's free energy at 300 °C.", "Ru(dmpd)2": {"reaction": "Ru(dmpd)2(g) → Ru(s) + 17/2 C(s) + 11/2 CH4(g)", "electronic energy, and free energy at 200, 300 and 400 °C with each gas at 1 bar, in eV": {"rev-vdW-DF2": [-5.66, -8.75, -9.32, -9.88], "r²SCAN+rVV10": [-5.77, -8.85, -9.43, -9.98], "optB88-vdW": [-5.76, -8.85, -9.42, -9.97], "RPBE": [-5.35, -8.43, -9.01, -9.56]}, "agreement": "The functionals agree on the sign at 300 °C, where they differ by up to 0.42 eV, or 5% of its mean size."}, "(CH3)2NNH2": {"reaction": "(CH3)2NNH2(g) → N2(g) + 2 CH4(g)", "electronic energy, and free energy at 200, 300 and 400 °C with each gas at 1 bar, in eV": {"rev-vdW-DF2": [-1.71, -3.26, -3.54, -3.81], "r²SCAN+rVV10": [-1.76, -3.32, -3.59, -3.87], "optB88-vdW": [-1.83, -3.38, -3.66, -3.94], "RPBE": [-2.3, -3.86, -4.13, -4.41]}, "agreement": "The functionals agree on the sign at 300 °C, where they differ by up to 0.59 eV, or 16% of its mean size."}}, "decomposition_in_the_gas": {"method": "Single points in Gaussian bases in our DFT code, on PBE0-D3(BJ) structures, for the single steps that a search with the learned potential OrbMol-v2 found likeliest. Saddles have transition-state theory's rates, and bonds that break without one a ceiling, from rejoining at every collision. The rates are for 10 Pa of the vapour in 100 Pa of N2, and are forward ones alone, so less is lost where the products rejoin. Surfaces, chains and routes of several steps aren't counted, and can be far faster. Against 5 measured rates of silanes' and aluminium alkyls' eliminations at high pressure, the rates were off by a mean factor of 18.1 in ωB97M-V, 19.8 in PBE0-D3(BJ) and 86.0 in r²SCAN-D4. As free-energy barriers, in ωB97M-V, 8 differences between them of over 0.2 eV (0.68 on average) were 29% off, and 100% had the right sign. So ωB97M-V missed our pass mark (tenfold, with differences under 50% off and 85% right in sign). No transition metal's rate was checked, nor the slowing at low pressure. These rates aren't in the simulation.", "Ru(dmpd)2": {"fastest_at_400_°C": "Ru(dmpd)2 → Ru(CH3C(CH2)CHC(CH2)CH2) + Hdmpd", "log10 of a ceiling on the calculated channels' forward rate per second at 200, 300 and 400 °C": {"ωB97M-V": [-21.6, -14.0, -8.7], "PBE0-D3(BJ)": [-21.3, -13.8, -8.5], "r²SCAN-D4": [-21.9, -14.2, -8.9], "ωB97M(2)": [-26.0, -18.2, -12.5], "CCSD(T)": [-24.2, -16.2, -10.5]}}, "(CH3)2NNH2": {"fastest_at_400_°C": "(CH3)2NNH2 → N(CH3)2 + NH2", "log10 of a ceiling on the calculated channels' forward rate per second at 200, 300 and 400 °C": {"ωB97M-V": [-9.6, -4.9, -1.7], "PBE0-D3(BJ)": [-8.5, -4.0, -1.1], "r²SCAN-D4": [-6.3, -2.5, 0.1], "ωB97M(2)": [-10.2, -5.3, -2.0], "CCSD(T)": [-9.4, -4.7, -1.6]}}}}, "simulated_growth": {"about": "Simulated every 25 °C. Growth is the metal's atoms a nm² in the last cycle, and counts from 0.15. It's unlimited, as in chemical vapour deposition, if it's over 30 or if a dose of the precursor by itself still deposits over a quarter as much after 200 to 1,900 s of it, on the shared steps, which lack any traps or routes that this cycle's add. That deposit may then still be changing, by tenfold or more. What one reactant deposits otherwise is named at about that share, and etching is a net loss of the metal. Such rates assume an endless supply of gas. Self-limited growth needn't be saturated, since the cycle may clear the residues that stop a reactant by itself. A window is where growth is self-limited, the metal's share of the deposit is within 9 at.% of the film's, the precursor doesn't go on depositing with its residues, and no foreign solid is named. One is named only if it's favoured at the end of every dose (in unlimited growth, of the precursor's), among the elements and the incomplete set of compounds, nearly all binary, that were calculated. The face also has to hold over one atom a nm² of each of its foreign elements, even if only in whole ligands, so a solid may be favoured within a window too. Of several, the one that gains most for each of its atoms is named, though another may be more stable. Where the cycles swing, and no solid passes that test in all of them, one that passes it in over half of them is named. All four functionals put every checked deposition from a halide, a carbonyl or RuO4 too far uphill, by about half of its enthalpy's mean size, so a lack of growth, or etching, may be false even where they agree.", "doubt": "The precursor's carbon has no sink in the model's main runs, so any that stays shuts the face, and limits the growth by assumption. A lack of deposition by the precursor alone, or a window's upper end, is therefore no sign that it's stable. In the other limit, if its carbon can also become graphite with no barrier, which may be too easy, the precursor alone first goes on depositing at 200 °C in rev-vdW-DF2. Only bare C atoms and chains become graphite, so any other fragments can jam the face, and delay that by over 100 K.", "rev-vdW-DF2": {"outcomes": {"50 to 375 °C": "no growth of Ru, with solid C favoured", "400 to 650 °C": "self-limited growth, with solid C favoured"}, "°C": [100, 150, 200, 250, 300, 350, 400], "Ru in a cycle": [0, 0, 0, 0, 0.049, 0.072, 0.31], "Ru from the precursor alone, with no sink for its carbon": [0, 0, 0, 0, 0, 0, 0], "Ru from the precursor alone, if its residues can form solids, and its carbon graphite, with no barrier": [0, 0, 1.3, 1.7, 190, 1700, 8800], "C left in broken ligands by its first dose": [18, 18, 17, 17, 17, 16, 14], "at_375_°C_where_the_cycles_give_no_growth": {"left_on_each_nm2": {"C2*": 4.6, "N*": 3.8, "C*": 0.74, "CHC*": 0.45}, "most_limiting_step": "CH3NCH2* → CH3NCH2(g), in the dose and purge of (CH3)2NNH2. Its barrier on the bare face is 1.98 eV. Made ten times faster both ways, it raises the growth a few cycles later from 0.14 to 0.69, the most of 39 tried that pile up no residue. Over the last 20 of 200 more cycles the mean growth is 0.69 with that haste, and 0.14 without."}}, "r²SCAN+rVV10": {"outcomes": {"50 to 425 °C": "no growth of Ru, with solid C favoured", "450 to 650 °C": "self-limited growth, with solid C favoured"}, "°C": [100, 150, 200, 250, 300, 350, 400], "Ru in a cycle": [0, 0, 0, 0, 0, 0.033, 0.057], "Ru from the precursor alone, with no sink for its carbon": [0, 0, 0, 0, 0, 0, 0], "Ru from the precursor alone, if its residues can form solids, and its carbon graphite, with no barrier": [0, 0, 0, 1.4, 1.8, 120, 2100], "C left in broken ligands by its first dose": [18, 18, 17, 17, 17, 17, 16], "at_400_°C_where_the_cycles_give_no_growth": {"left_on_each_nm2": {"C2*": 4.7, "N*": 3.9, "CHC*": 0.65, "CH*": 0.41}, "most_limiting_step": "CH3NCH2* → CH3NCH2(g), in the dose and purge of (CH3)2NNH2. Its barrier on the bare face is 2.19 eV. Made ten times faster both ways, it raises the growth a few cycles later from 0.057 to 0.27, the most of 32 tried that pile up no residue. Over the last 20 of 200 more cycles the mean growth is 0.27 with that haste, and 0.057 without."}}, "optB88-vdW": {"outcomes": {"50 to 275 °C": "no growth of Ru, with solid C favoured", "300 to 650 °C": "self-limited growth, with solid C favoured"}, "°C": [100, 150, 200, 250, 300, 350, 400], "Ru in a cycle": [0, 0, 0, 0.051, 0.18, 0.38, 0.65], "Ru from the precursor alone, with no sink for its carbon": [0, 0, 0, 0, 0, 0, 0], "Ru from the precursor alone, if its residues can form solids, and its carbon graphite, with no barrier": [0, 0, 1.1, 6.4, 69, 420, 2000], "C left in broken ligands by its first dose": [18, 18, 17, 17, 17, 15, 13], "at_275_°C_where_the_cycles_give_no_growth": {"left_on_each_nm2": {"N*": 4.8, "CH3C(C)C*": 3.0, "CH*": 0.6, "C*": 0.49}, "most_limiting_step": "CH3NCH2* → CH3NCH2(g), in the dose and purge of (CH3)2NNH2. Its barrier on the bare face is 1.92 eV. Made ten times faster both ways, it raises the growth a few cycles later from 0.13 to 0.3, the most of 26 tried that pile up no residue. Over the last 20 of 200 more cycles the mean growth is 0.3 with that haste, and 0.13 without."}}, "RPBE": {"outcomes": {"50 to 275 °C": "no growth of Ru, with solid C favoured", "300 to 650 °C": "no growth of Ru"}, "°C": [100, 150, 200, 250, 300, 350, 400], "Ru in a cycle": [0, 0, 0, 0, 0, 0, 0], "Ru from the precursor alone, with no sink for its carbon": [0, 0, 0, 0, 0, 0, 0], "Ru from the precursor alone, if its residues can form solids, and its carbon graphite, with no barrier": [0, 0, 0, 0, 0, 0, 0], "C left in broken ligands by its first dose": [0, 0, 0, 0, 0, 0, 0], "at_400_°C_where_the_cycles_give_no_growth": {"left_on_each_nm2": {"N*": 5.8, "CN*": 0.52}, "most_limiting_step": "Ru(dmpd)2* → Ru(CH3C(CH)CHC(CH2)CH3)(dmpd)* + H*, in the dose and purge of Ru(dmpd)2. Its barrier on the bare face is 0.35 eV. Made ten times faster both ways, it raises the growth a few cycles later from 1.9e-08 to 1.5e-07, the most of 44 tried that pile up no residue. Over the last 20 of 200 more cycles the mean growth is 1.5e-07 with that haste, and 1.9e-08 without."}}, "rev-vdW-DF2, if every adsorbate crowds every other": {"50 to 300 °C": "no growth of Ru, with solid C favoured", "325 to 400 °C": "self-limited growth, with solid C favoured", "425 to 650 °C": "self-limited growth"}}, "one_simulated_cycle": {"about": "Cycle 7 of rev-vdW-DF2's simulation at 400 °C, on each nm². Only the largest amounts are given.", "doses": [{"dose": "Ru(dmpd)2", "gases_given_off_less_taken_up": {"H2(g)": 2.5, "HCN(g)": 0.45, "Ru(dmpd)2(g)": -0.31, "C2H2(g)": 0.074}, "left_after_its_purge": {"C2*": 5.4, "N*": 3.3, "CH3C(C)C*": 0.32, "CHC*": 0.29, "CH*": 0.21, "C*": 0.071}}, {"dose": "(CH3)2NNH2", "gases_given_off_less_taken_up": {"H2(g)": 83000, "HCN(g)": 55000, "(CH3)2NNH2(g)": -28000, "CH3NCH2(g)": 3.9, "C2H2(g)": 0.12, "C2H4(g)": 0.1, "NH3(g)": 0.072}, "left_after_its_purge": {"N*": 3.8, "C2*": 3.7, "C*": 1.6, "CHC*": 0.07}}]}, "simulated_window_up_to_400_°C": {"rev-vdW-DF2": "none", "r²SCAN+rVV10": "none", "optB88-vdW": "none", "RPBE": "none", "agreement": "No functional has one.", "rev-vdW-DF2, if every adsorbate crowds every other": "none", "self-limited growth, without the window's other conditions": {"rev-vdW-DF2": "400 °C", "r²SCAN+rVV10": "none", "optB88-vdW": "300 to 400 °C", "RPBE": "none"}}}